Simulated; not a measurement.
{"formula": "CuMg(SO4)2", "space_group": "P2_1/c", "property": "relaxed structure and formation energy", "method": {"name": "r²SCAN", "program": "dft", "known_error": "On oxides and halides in our tests, it missed measured formation enthalpies by 0.07 eV per atom and volumes by 1% on average. Its competing phases and elements may have used any of our builds. Put on one zero, their energies agreed within 0.13 meV per atom in nine of ten, but about one magnetic run in fifty ended in another state."}, "notes": ["A learned potential took the relaxation's first steps, and DFT finished it. No distortion of lower symmetry was looked for, except any that an order of spins or orbitals brings, so the crystal may be unstable against one.", "The hull is built from a list of measured and predicted phases of these elements, in the same method. Most of those were relaxed by a learned potential and then loosely by DFT, which in a few left the potential's cell as it was.", "In our tests the cohesive energies of 22 transition metals missed by 0.4 eV per atom on average, and a compound carries its elements' errors in proportion.", "A label such as O1 counts that element's sites, in the structure's order.", "Through its 6 O, Cu shares edges with 2 Mg, and corners with 6 S. Through its 6 O, Mg shares edges with 2 Cu, and corners with 6 S. Through its 4 O, S shares corners with 3 Cu and 3 Mg.", "Our list of phases has no other structure of this formula, so none was compared.", "r²SCAN can choose the wrong magnetic order, or give one to a crystal that really has none."], "caution": "Some of these results are doubtful; see the notes after them.", "structure": {"cell": {"a": 4.889, "b": 8.413, "c": 7.909, "beta": 121.6}, "sites": [["Cu", "2a", 0, 0, 0], ["Mg", "2d", 0.5, 0, 0.5], ["S", "4e", 0.1845, 0.1826, 0.7261], ["O", "4e", 0.1268, 0.6389, 0.9448], ["O", "4e", 0.191, 0.1376, 0.2441], ["O", "4e", 0.2373, 0.1206, 0.9156], ["O", "4e", 0.4502, 0.1301, 0.7047]], "relaxed_in": "r²SCAN", "before_relaxation": {"source": "a calculated one from the Open Quantum Materials Database", "space_group": "P2_1/c", "cell": {"a": 4.81, "b": 8.422, "c": 7.877, "beta": 122.31}, "sites": [["Cu", "2a", 0, 0, 0], ["Mg", "2d", 0.5, 0, 0.5], ["S", "4e", 0.1914, 0.1826, 0.7291], ["O", "4e", 0.1246, 0.6364, 0.9471], ["O", "4e", 0.1896, 0.1373, 0.2456], ["O", "4e", 0.2465, 0.1245, 0.9225], ["O", "4e", 0.467, 0.1307, 0.7119]]}}, "values": {"formation_energy_eV_per_atom": -1.684, "energy_above_hull_meV_per_atom": 0, "cohesive_energy_eV_per_atom": 4.54, "band_gap_eV": 1.65, "gap_is_direct": false, "least_direct_gap_eV": 1.74, "density_g_per_cm3": 3.36, "volume_Å3_per_atom": 11.55, "magnetic_order": "antiferromagnetic", "kind_of_order_is_decided_in_this_method": true, "net_moment_μB_per_formula_unit": 0.0, "dimensions_of_bonding": 3, "is_polar": false, "nearest_neighbours_Å": {"S–O": 1.46, "Cu–O": 1.91, "Mg–O": 2.01}, "neighbours": {"Cu": "6 O (2 at 1.91, 2 at 2.01 and 2 at 2.70 Å) [CuO₄ square; 2 more O at 3.18 Å]", "Mg": "6 O (2 at 2.01, 2 at 2.07 and 2 at 2.12 Å) [MgO₆ octahedron, angles 82 to 98°]", "S": "4 O (2 at 1.46, 1 at 1.48 and 1 at 1.52 Å)", "O1": "1 S at 1.46 Å and 1 Mg at 2.01 Å", "O2": "1 S at 1.52 Å, 1 Cu at 2.01 Å and 1 Mg at 2.12 Å", "O3": "1 S at 1.48 Å and 1 Cu at 1.91 Å (S–O–Cu 137°)", "O4": "1 S at 1.46 Å, 1 Mg at 2.07 Å and 1 Cu at 2.70 Å"}, "shortest_distances_of_other_pairs_Å": {"Cu–Mg": 3.39}, "lowest_mixture_of_other_formulas": [{"formula": "CuSO4", "space_group": "Pnma", "share_of_atoms": 0.5, "formation_energy_eV_per_atom": -1.219, "structure_is_from": "the Materials Project"}, {"formula": "MgSO4", "space_group": "Cmcm", "share_of_atoms": 0.5, "formation_energy_eV_per_atom": -2.123, "structure_is_from": "the Materials Project"}], "energy_above_that_mixture_meV_per_atom": -13}, "notes_on_the_results": {"notes": ["The formation energy is relative to fcc Cu, hcp Mg, orthorhombic S₈ and O₂ molecules.", "The relaxed crystal is itself among the listed phases, one from OQMD.", "The band gap is indirect, from the zone-boundary point k = (0.5, 0, 0) to a point near k = (0.29, 0.48, −0.49). The least direct gap lies at the zone-boundary point k = (0.5, 0.5, −0.5). Here k is in the reciprocal axes of the conventional cell.", "Without a U, the gap in r²SCAN of a compound with moments on an open d shell can be several times too narrow."]}, "run_times": {"relaxation_and_ground_state": ["The learned potential PET-MAD, first guess at the structure, which DFT may not use (24 atoms): 16 s on 4 vCPUs (AMD EPYC).", "r²SCAN single point, 3 runs (24 atoms, 36 k-points): from 10 s (light settings) to 18 s (spin-polarised) on 4 vCPUs (AMD EPYC), summing to 44 s.", "r²SCAN single point, 13 runs (spin-polarised): from 8 s (24 atoms, 40 k-points, light settings) to 27 s (24 atoms, 144 k-points) on 16 vCPUs (AMD EPYC), summing to 3.2 min.", "r²SCAN relaxation (24 atoms, 36 k-points, spin-polarised, 6 steps): 14 s on 16 vCPUs (AMD EPYC).", "r²SCAN single point with band energies, 3 runs (24 atoms, 144 k-points, spin-polarised): from 22 s (bands at 17 k-points) to 37 s (bands at 102 k-points) on 16 vCPUs (AMD EPYC), summing to 87 s.", "Together these used 82 vCPU-minutes."]}}